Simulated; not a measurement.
{"formula": "KHCO3", "space_group": "P2_1/c", "property": "Bader charges", "method": {"name": "r²SCAN+rVV10, with Bader's analysis of the density", "program": "our DFT code", "known_error": "In our tests on over 100 crystals, our DFT code's and VASP's mean charges of an element differed by 0.01 e in the median, and by about 0.3 e at most, in perchlorates, where our DFT code's match a calculation with all the electrons."}, "notes": ["Sites are numbered by element in the order of the structure's list, and are given only where an element's atoms differ by 0.05 e or more.", "A Bader charge is not an oxidation state: in a salt it's usually smaller, and in an alloy it also counts how the atoms share the space.", "Our own script averages the atoms' charges, and gives any maximum of the density on a bond between two like atoms of a non-metal or metalloid to those atoms.", "The remaining notes are on the crystal's structure and ground state.", "The gap in r²SCAN+rVV10 is typically 20 to 30% too narrow, by our tests."], "values": {"mean_charges_e": {"K": 0.88, "H": 0.65, "C": 2.35, "O": -1.3}, "charges_of_unlike_sites_e": {"O1": -1.33, "O2": -1.25, "O3": -1.31}, "mean_basin_volumes_Å3": {"K": 18.8, "H": 1.3, "C": 3.3, "O": 16.3}}, "structure": {"cell": {"a": 3.62, "b": 5.572, "c": 14.984, "beta": 105.48}, "sites": [["K", "4e", 0.0364, 0.0363, 0.166], ["H", "4e", 0.4818, 0.6948, 0.014], ["C", "4e", 0.3761, 0.5266, 0.1182], ["O", "4e", 0.2816, 0.5473, 0.1923], ["O", "4e", 0.4213, 0.7328, 0.0748], ["O", "4e", 0.4321, 0.1703, 0.5816]], "relaxed_in": "r²SCAN+rVV10", "starting_structure": "a measured one, of the deuterated compound, from the Crystallography Open Database"}, "ground_state": {"method": "r²SCAN+rVV10", "program": "our DFT code", "energy_above_hull_meV_per_atom": 0, "magnetic_order": "none"}, "notes_on_the_results": {"notes": ["The remaining notes are on the crystal's structure and ground state.", "Its volume ends 5% smaller than in the measured structure from which it began. The calculation leaves out thermal and zero-point expansion."]}, "run_times": {"this_property": ["Our DFT code, r²SCAN+rVV10 single point with Bader charges (24 atoms, 140 k-points): 13 s on 16 vCPUs (AMD EPYC)."]}}